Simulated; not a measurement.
{"formula": "Nb12Zn3Al", "space_group": "Pmmm", "property": "optical response and colour of a metal", "method": {"name": "r²SCAN", "program": "dft", "known_error": "In our tests on 21 metals, its reflectance near 633 nm missed the measured one by 4 percentage points in the median, but by 19 to 28 in copper, TiN and AuAl₂, and in an earlier test by 38 in VN."}, "notes": ["The spectrum is that of independent particles, without local fields or spin–orbit coupling. The free electrons' damping isn't calculated, but taken as 0.1 eV. The transitions between bands are smeared by 0.1 eV, and their lifetimes, which would smooth peaks and dips, are left out.", "A reflectance is a flat surface's at normal incidence, and the colour is that of its mirror reflection in daylight. They and ε are means over polarisations. The film is free-standing and has that mean ε, and the sunlight is AM1.5G. The sphere is far smaller than the wavelength, and a value for a range is a mean over photon energy.", "The lowest plasmon is taken as the first energy at which ε₁ rises through zero with an ε₂ under 2, or under 5 if that zero is sharp. The strongest peak of energy loss can lie far higher. Over 8 eV ε₁ often grazes zero, so the plasmon can be many eV wide, and another zero could have counted. Its energy hasn't been tested against measurement."], "values": {"unscreened_plasma_energy_of_free_electrons_eV": 3.75, "least_unscreened_plasma_energy_over_polarisations_eV": 3.6, "polarisation_of_plasmon_and_onset": "none, as they are those of the mean ε", "lowest_plasmon_eV": 18.96, "interband_onset_eV": null, "reflectance_percent": {"450 nm": 58, "550 nm": 60, "633 nm": 63, "650 nm": 63}, "permittivity_at_633_nm": {"ε1": -6.6, "ε2": 26}, "interband_ε2": {"0.5 eV": 164, "0.75 eV": 66, "1 eV": 30, "1.25 eV": 32, "1.5 eV": 36, "2 eV": 25, "3 eV": 19, "5 eV": 10}, "plasmonic_quality_−ε1/ε2_at_633_nm": 0.25, "colour_CIELAB": {"L*": 82, "a*": 3, "b*": 2, "C*": 3}, "sunlight_absorbed_by_an_opaque_piece_percent": 34, "daylight_through_a_10_nm_film_percent": 19, "width_of_hyperbolic_range_eV": 0.0, "absorption_of_a_small_sphere_in_water_um2_per_um3": {"400 to 700 nm": 12, "700 to 1350 nm": 4.1}, "mean_interband_ε2_from_800_to_2500_nm": 54}, "structure": {"cell": {"a": 5.162, "b": 5.158, "c": 10.306}, "sites": [["Nb", "2m", 0, 0.2506, 0], ["Nb", "2n", 0, 0.251, 0.5], ["Nb", "2s", 0.5, 0, 0.1235], ["Nb", "2s", 0.5, 0, 0.3733], ["Nb", "4x", 0.2495, 0.5, 0.2499], ["Zn", "1f", 0.5, 0.5, 0], ["Zn", "2q", 0, 0, 0.2507], ["Al", "1h", 0.5, 0.5, 0.5]], "relaxed_in": "r²SCAN", "starting_structure": "a calculated one from the Alexandria database"}, "ground_state": {"method": "r²SCAN", "program": "dft", "energy_above_hull_meV_per_atom": 64, "magnetic_order": "none"}, "notes_on_the_results": {"notes": ["The free electrons' plasma energy is 3.75 eV (3.9 along a, 3.8 along b and 3.6 along c). With the transitions between bands, the lowest plasmon lies at 18.96 eV, where the mean ε₁ rises through zero and ε₂, with the free electrons' part, is 0.54.", "The mean ε₂ of the transitions between bands is already over 1 at 0.3 eV, the lowest energy that is looked at, so no onset is given. A clear window, in which it stays under 1 just above the plasmon, is looked for only where the plasmon lies under 5 eV.", "The absorption of a small sphere of it in water has no strong, clear peak between 0.5 and 5 eV, but rises to 53 μm² per μm³ by 5 eV. The sphere's plasmon needs ε₁ near −3.5 and a small ε₂."]}, "run_times": {"this_property": ["r²SCAN single point with independent-particle optics (16 atoms, 216 k-points, 243 bands, k·p interpolation between the k-points): 5.3 min on 4 vCPUs (Intel Xeon)."]}}